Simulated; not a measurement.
{"formula": "MgNbNi2", "space_group": "P4/mmm", "property": "relaxed structure and formation energy", "method": {"name": "r²SCAN", "program": "dft", "known_error": "On alloys and other crystals with few anions or none in our tests, it missed measured formation enthalpies by 0.05 eV per atom and volumes by 1.5% on average. Its competing phases and elements may have used any of our builds. Put on one zero, their energies agreed within 0.13 meV per atom in nine of ten, but about one magnetic run in fifty ended in another state."}, "notes": ["A learned potential took the relaxation's first steps, and DFT finished it. No distortion of lower symmetry was looked for, except any that an order of spins or orbitals brings, so the crystal may be unstable against one.", "The hull is built from a list of measured and predicted phases of these elements, in the same method. Most of those were relaxed by a learned potential and then loosely by DFT, which in a few left the potential's cell as it was.", "In our tests the cohesive energies of 22 transition metals missed by 0.4 eV per atom on average, and a compound carries its elements' errors in proportion.", "The states at the Fermi level are averaged over about 0.1 eV.", "The formation energy is relative to hcp Mg, bcc Nb and ferromagnetic fcc Ni.", "Our list of phases has no other structure of this formula, so none was compared."], "structure": {"cell": {"a": 2.803, "c": 7.047}, "sites": [["Mg", "1a", 0, 0, 0], ["Nb", "1b", 0, 0, 0.5], ["Ni", "2h", 0.5, 0.5, 0.247]], "relaxed_in": "r²SCAN", "before_relaxation": {"source": "a calculated one from the Alexandria database", "space_group": "P4/mmm", "cell": {"a": 2.812, "c": 7.203}, "sites": [["Mg", "1a", 0, 0, 0], ["Nb", "1b", 0, 0, 0.5], ["Ni", "2h", 0.5, 0.5, 0.2466]]}}, "values": {"formation_energy_eV_per_atom": -0.123, "energy_above_hull_meV_per_atom": 75, "cohesive_energy_eV_per_atom": 4.49, "band_gap_eV": 0.0, "states_at_fermi_level_per_eV_per_atom": 0.6, "unenhanced_sommerfeld_coefficient_mJ_per_K2_per_mol_of_atoms": 1.42, "density_g_per_cm3": 7.03, "volume_Å3_per_atom": 13.85, "magnetic_order": "none", "dimensions_of_bonding": 3, "is_polar": false, "nearest_neighbours_Å": {"Mg–Ni": 2.64, "Nb–Ni": 2.67}, "neighbours": {"Mg": "8 Ni at 2.64 Å and 4 Mg at 2.80 Å [cuboctahedron]", "Nb": "8 Ni at 2.67 Å and 4 Nb at 2.80 Å [cuboctahedron]", "Ni": "4 Mg at 2.64 Å, 4 Nb at 2.67 Å and 4 Ni at 2.80 Å [cuboctahedron]"}, "shortest_distances_of_other_pairs_Å": {"Mg–Nb": 3.52}, "lowest_mixture_of_other_formulas": [{"formula": "Mg2Ni", "space_group": "P6_222", "share_of_atoms": 0.375, "formation_energy_eV_per_atom": -0.123, "structure_is_from": "the Materials Project"}, {"formula": "Nb7Ni6", "space_group": "R-3m", "share_of_atoms": 0.325, "formation_energy_eV_per_atom": -0.21, "structure_is_from": "the Materials Project"}, {"formula": "NbNi3", "space_group": "Pmmn", "share_of_atoms": 0.3, "formation_energy_eV_per_atom": -0.281, "structure_is_from": "the Materials Project"}], "energy_above_that_mixture_meV_per_atom": 75}, "notes_on_the_results": {"notes": ["No lower state came from starting with parallel or opposed spins."]}, "run_times": {"relaxation_and_ground_state": ["The learned potential PET-OMat, first guess at the structure, which DFT may not use (4 atoms): 8 s on 4 vCPUs (Intel Xeon).", "r²SCAN single point, 13 runs: from 4 s (4 atoms, 600 k-points, light settings) to 20 s (8 atoms, 300 k-points, spin-polarised, light settings) on 4 vCPUs (AMD EPYC), summing to 2.0 min.", "r²SCAN relaxation (4 atoms, 726 k-points, 6 steps): 11 s on 4 vCPUs (AMD EPYC).", "r²SCAN relaxation (4 atoms, 3,888 k-points, 7 steps): 13 s on 16 vCPUs (AMD EPYC).", "r²SCAN single point with band energies (4 atoms, 768 k-points, bands at 355 k-points): 11 s on 4 vCPUs (AMD EPYC).", "Together these used 13 vCPU-minutes."]}}